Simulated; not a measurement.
{"formula": "AgBiO2", "space_group": "P2_1/m", "property": "refractive index and optical absorption", "method": {"name": "r²SCAN+rVV10 by independent particles, moved to HSE06's gap, without excitons, local fields, phonons or spin–orbit coupling", "program": "dft", "known_error": "In our tests on 54 crystals with direct gaps over 1.2 eV, it missed the refractive index measured below the gap by 3% on average, while Abbe numbers were about a quarter too high, and absorption near the edge was often only half the measured."}, "notes": ["Local fields would lower the index and the absorption most for light polarised perpendicular to its layers. In our tests on four layered semiconductors, that index less the one within the layers was 0.2 to 0.6 too high, so a large birefringence may be half the real one, and a small one many times too small or of the wrong sign. If p, d or f levels of Bi form a band edge, spin–orbit coupling mixes them, which can brighten a weak or forbidden transition, though not one that parity forbids, and can shrink the spread between polarisations.", "The onsets share the error of HSE06's gap. In our tests on 80 compounds of Cu or Ag, HSE06 missed the measured gap by 0.35 eV on average, and was usually too narrow.", "Coordinates of k are in the reciprocal axes of the conventional cell.", "The remaining notes are on the crystal's structure and ground state.", "r²SCAN+rVV10 puts Cu's and Ag's filled d levels too high, so such a compound's gap is typically 0.8 to 1.5 eV too narrow, and can close."], "caution": "Some of these results are doubtful; see the notes after them.", "structure": {"cell": {"a": 6.559, "b": 3.518, "c": 6.711, "beta": 116.16}, "sites": [["Ag", "2e", 0.0282, 0.25, 0.1793], ["Bi", "2e", 0.4337, 0.25, 0.7368], ["O", "2e", 0.3775, 0.25, 0.3051], ["O", "2e", 0.6827, 0.25, 0.0783]], "relaxed_in": "r²SCAN+rVV10", "starting_structure": "a calculated one from the Materials Project"}, "values": {"refractive_index_at_long_wavelengths": 2.4, "electronic_permittivity": 5.77, "refractive_index_at_589_nm": 2.56, "refractive_index_at_589_nm_by_polarisation": {"nearly perpendicular to the bc plane": 2.43, "at 8° from c": 2.59, "along b": 2.65}, "birefringence_at_long_wavelengths": 0.156, "birefringence_at_589_nm": 0.216, "abbe_number": null, "onset_of_direct_absorption_at_1_per_μm_eV": 2.88, "onset_above_band_gap_eV": 0.66, "onset_of_direct_absorption_at_10_per_μm_eV": 3.38, "direct_absorption_at_589_nm_per_μm": 0, "efficiency_of_an_ideal_solar_cell_0.5_μm_thick_by_direct_absorption_percent": 4.4}, "ground_state": {"method": "r²SCAN+rVV10", "program": "dft", "energy_above_hull_meV_per_atom": 26, "magnetic_order": "none"}, "notes_on_the_results": {"notes": ["Every transition is moved up by 0.73 eV, which makes the least direct gap 2.86 eV, as in HSE06. The band gap in HSE06 is 2.22 eV, and without phonons nothing is absorbed between the two.", "The transition across r²SCAN+rVV10's least direct gap, at a point near k = (0.42, 0, −0.05), is weak: its Kane energy 2|p|²/m is 0.81 eV, as a mean over polarisations. The first transition at that point whose mean Kane energy is 1 eV or more lies 1.93 eV higher.", "Some polarisation reaches 1 per μm at 2.86 eV, and at 3.18 eV all of them do, a spread of 0.32 eV. The first polarisation lies at 3° from c and the last nearly perpendicular to the bc plane, 81° apart.", "Up to 10 eV, the mean ε₂, smoothed, has peaks of 8.1 at 4.8 eV and 7.5 at 5.8 eV.", "The mean index rises by 0.1488 from 656 to 486 nm, for an Abbe number of 10.5, which doesn't count, since with phonons the crystal would absorb some of that light across its indirect gap.", "Sunlight (AM1.5G) offers 10.3 mA/cm² above the band gap of 2.22 eV, of which a film 500 nm thick on a mirror, with no reflection at its front, absorbs 2.5 by direct transitions. With only the radiative loss of a perfect absorber with that gap, a film's efficiency would be 4.4%. With so indirect a gap a real film also absorbs with a phonon's help, as silicon does, and could be far more efficient.", "Spin–orbit coupling, which is left out, narrows the least direct gap by 0.08 eV, and may move the onsets by as much.", "The remaining notes are on the crystal's structure and ground state.", "Learned potentials relaxed some other structures of this formula and put them higher, and DFT didn't calculate them, so one may still be lower."]}, "run_times": {"this_property": ["HSE06 single point with band energies (8 atoms, 128 k-points, bands at 3 k-points): 21 s on 16 vCPUs (AMD EPYC).", "r²SCAN+rVV10 single point with independent-particle optics, 2 runs (8 atoms, 120 k-points): 15 s (1 k-point for the optics, 13 empty bands) and 5.5 min (29 empty bands) on 4 vCPUs (AMD EPYC).", "Together these used 29 vCPU-minutes."]}}